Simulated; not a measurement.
{"formula": "SrRuO3", "space_group": "Pnma", "property": "dilute substitutional solute", "of": {"solute": "Ta"}, "method": {"name": "r²SCAN supercell, relaxed in a fixed cell and corrected for its strain", "program": "dft", "known_error": "In pure non-magnetic metals, plain r²SCAN missed 22 measured heats of solution by 0.13 eV on average and up to 0.5, 32 changes of volume by 0.6 Å³ and up to 3.8, with transition metals' the worst, and 18 bindings with a vacancy by 0.07 eV and up to 0.2, and all three heats at saturation were 0.3 to 0.7 eV too high; no compound was checked; no magnet was checked in this functional."}, "notes": ["One atom of Ta took the place of one of Ru or Sr or O in a ferromagnetic supercell of 80 atoms that repeats every 11.1 Å, and the atoms were relaxed in the fixed cell. Each of four unlike sites was calculated.", "No site between the atoms was calculated. Each relaxation kept its starting symmetry, so a lower form with less would have been missed. Zero-point motion and the entropy of vibrations are left out.", "An element's sites are numbered in the order in which the structure lists them.", "The remaining notes are on the crystal's structure and ground state.", "Without a U, r²SCAN can turn an insulating oxide or halide with moments into a metal.", "r²SCAN can give a metal moments that are too large, or that the real one lacks, and can choose the wrong order."], "caution": "The crystal's structure or ground state is in some doubt; see the notes after the results.", "values": {"replaces": "Ru", "heat_of_solution_from_its_element_eV": -8.41, "chemical_potential_of_the_replaced_atom_for_that_heat_from_its_element_eV": -1.27, "heat_of_solution_at_saturation_eV": 0.0, "change_of_volume_Å3_per_solute_atom": 4.3}, "structure": {"cell": {"a": 5.544, "b": 7.846, "c": 5.579}, "sites": [["Sr", "4c", 0.0231, 0.25, 0.4966], ["Ru", "4a", 0, 0, 0], ["O", "4c", 0.4957, 0.25, 0.5564], ["O", "8d", 0.2208, 0.5294, 0.721]], "relaxed_in": "r²SCAN", "starting_structure": "a calculated one from the Materials Project"}, "ground_state": {"method": "r²SCAN", "program": "dft", "energy_above_hull_meV_per_atom": 0, "magnetic_order": "ferromagnetic"}, "notes_on_the_results": {"notes": ["Its heat of solution on Ru is −8.41 eV, counted from bcc Ta (space group Im-3m), so dissolving it gives off heat. That is for the growth of the host that favours the solute most, with a chemical potential, counted from the element at 0 K, of −1.27 eV for Ru, in equilibrium with solid Sr₅Ru₄O₁₅ (structure by analogy). It would be −3.83 eV on Sr, 2.88 eV on O1 and 2.91 eV on O2, in the growth that favours each. So those differences aren't site preferences. In a growth in which the host is poorest in Ru, the Ta prefers the site of Ru to that of Sr by 4.59 eV. In a growth in which the host is poorest in Sr, the Ta prefers the site of Ru to that of Sr by 4.59 eV. In a growth in which the host is poorest in O, the Ta prefers the site of Ru to that of Sr by 4.53 eV. At saturation the heat on Ru is 0.00 eV, with chemical potentials, counted from the elements at 0 K, of −7.15 eV for Ta and 0.00 eV for Ru, in equilibrium with elemental Ru and solid Sr₅Ta₄O₁₅ from the Materials Project. With little or no cost even then, it may dissolve far beyond the dilute limit, or form a compound that isn't listed.", "Relaxing moves the nearest atoms: 6 O by 0.02 Å inwards on average. By the cell's stress and the host's bulk modulus, each atom of Ta would swell the crystal by 4.3 Å³, or 35% of a mean atom's volume. The Ta has next to no moment. It changes the crystal's net moment by −3.00 μB.", "With the Ta on O1, a check fails. Of the 35 atoms over 5.0 Å away, it moves 1 by more than the 0.5 Å that is allowed. The largest such move is O's 0.56 Å, so the supercell may be too small for it, or the crystal unstable. That bears on no value, but does on any figure above for that site or pair.", "The remaining notes are on the crystal's structure and ground state.", "The ground state leaves out spin–orbit coupling, which is strong on Ru, and can change or remove the moments, and with them the order and any gap."]}, "run_times": {"this_property": ["Choice of a supercell: 3 s on 16 vCPUs (AMD EPYC).", "r²SCAN single point (20 atoms, 576 k-points, spin-polarised): 87 s on 4 vCPUs (Intel Xeon 6975P-C).", "r²SCAN single point, 13 runs (spin-polarised): from 32 s (20 atoms, 576 k-points) to 9.3 min (80 atoms, 144 k-points) on 16 vCPUs (AMD EPYC), summing to 34 min.", "r²SCAN single point (80 atoms, 144 k-points, spin-polarised): 8.4 min on 32 vCPUs (AMD EPYC).", "r²SCAN relaxation in a fixed cell, 8 runs (80 atoms, 16 k-points, spin-polarised): from 74 s (4 steps) to 5.0 min (12 steps) on 16 vCPUs (AMD EPYC), summing to 22 min.", "Together these used 20 vCPU-hours.", "Its runs, timed or not, include those on the perfect crystal, but not any shared ones behind its elements' energies and its competing phases."]}}